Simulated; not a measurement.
{"formula": "Pd8Au2Al", "space_group": "C2/m", "property": "relaxed structure and formation energy", "method": {"name": "r²SCAN", "program": "dft", "known_error": "On alloys and other crystals with few anions or none in our tests, it missed measured formation enthalpies by 0.05 eV per atom and volumes by 1.5% on average. Its competing phases and elements may have used any of our builds. Put on one zero, their energies agreed within 0.13 meV per atom in nine of ten, but about one magnetic run in fifty ended in another state."}, "notes": ["A learned potential took the relaxation's first steps, and DFT finished it. No distortion of lower symmetry was looked for, except any that an order of spins or orbitals brings, so the crystal may be unstable against one.", "The values with spin–orbit coupling rest on a further run, with no atom moved. All the others leave it out.", "The hull is built from a list of measured and predicted phases of these elements, in the same method. Most of those were relaxed by a learned potential and then loosely by DFT, which in a few left the potential's cell as it was.", "In our tests the cohesive energies of 22 transition metals missed by 0.4 eV per atom on average, and a compound carries its elements' errors in proportion.", "The states at the Fermi level are averaged over about 0.1 eV.", "A label such as Pd1 counts that element's sites, in the structure's order.", "The formation energy is relative to fcc Pd (ferromagnetic in r²SCAN, unlike the real metal; the moments lower that metal by about 10 meV per Pd atom), fcc Au and fcc Al.", "Our list of phases has no other structure of this formula, so none was compared."], "structure": {"cell": {"a": 14.1, "b": 3.95, "c": 6.264, "beta": 106.29}, "sites": [["Pd", "4i", 0.0871, 0, 0.4405], ["Pd", "4i", 0.1768, 0, 0.9084], ["Pd", "4i", 0.3691, 0, 0.8297], ["Pd", "4i", 0.4563, 0, 0.2713], ["Au", "4i", 0.2746, 0, 0.3614], ["Al", "2a", 0, 0, 0]], "relaxed_in": "r²SCAN", "before_relaxation": {"source": "a calculated one from the Alexandria database", "space_group": "C2/m", "cell": {"a": 14.246, "b": 4.002, "c": 6.294, "beta": 105.94}, "sites": [["Pd", "4i", 0.0873, 0, 0.4406], ["Pd", "4i", 0.1764, 0, 0.9084], ["Pd", "4i", 0.3687, 0, 0.8296], ["Pd", "4i", 0.4568, 0, 0.271], ["Au", "4i", 0.2748, 0, 0.3613], ["Al", "2a", 0, 0, 0]]}}, "values": {"formation_energy_eV_per_atom": -0.287, "energy_above_hull_meV_per_atom": 6, "cohesive_energy_eV_per_atom": 4.22, "band_gap_eV": 0.0, "states_at_fermi_level_per_eV_per_atom": 0.85, "unenhanced_sommerfeld_coefficient_mJ_per_K2_per_mol_of_atoms": 2.01, "density_g_per_cm3": 12.62, "volume_Å3_per_atom": 15.22, "magnetic_order": "none", "formation_energy_with_spin_orbit_eV_per_atom": -0.29, "band_gap_with_spin_orbit_eV": 0.0, "states_at_fermi_level_with_spin_orbit_per_eV_per_atom": 0.84, "dimensions_of_bonding": 3, "is_polar": false, "nearest_neighbours_Å": {"Pd–Al": 2.69, "Pd–Pd": 2.69, "Pd–Au": 2.77}, "neighbours": {"Pd1": "1 Al at 2.69 Å, 8 Pd at 2.71 to 2.86 Å and 3 Au (2 at 2.81 and 1 at 2.82 Å) [cuboctahedron]", "Pd2": "1 Al at 2.71 Å, 8 Pd at 2.74 to 2.89 Å and 3 Au (1 at 2.79 and 2 at 2.81 Å) [cuboctahedron]", "Pd3": "7 Pd at 2.69 to 2.89 Å, 2 Al at 2.71 Å and 3 Au (2 at 2.84 and 1 at 2.86 Å) [cuboctahedron]", "Pd4": "9 Pd at 2.69 to 2.86 Å, 1 Au at 2.77 Å and 2 Al at 2.79 Å [cuboctahedron]", "Au": "10 Pd at 2.77 to 2.86 Å and 2 Au at 2.84 Å [cuboctahedron]", "Al": "12 Pd (2 at 2.69, 6 at 2.71 and 4 at 2.79 Å) [cuboctahedron]"}, "shortest_distances_of_other_pairs_Å": {"Au–Al": 3.9, "Al–Al": 3.95}, "lowest_mixture_of_other_formulas": [{"formula": "Pd5Al", "space_group": "Pnma", "share_of_atoms": 0.545, "formation_energy_eV_per_atom": -0.463, "structure_is_from": "the Materials Project"}, {"formula": "PdAu", "space_group": "I4_1/amd", "share_of_atoms": 0.273, "formation_energy_eV_per_atom": -0.111, "structure_is_from": "our own calculations"}, {"formula": "Pd3Au", "space_group": "Pm-3m", "share_of_atoms": 0.182, "formation_energy_eV_per_atom": -0.055, "structure_is_from": "the Materials Project"}], "energy_above_that_mixture_meV_per_atom": 6}, "notes_on_the_results": {"notes": ["The relaxed crystal is itself among the listed phases, one from Alexandria.", "No lower state came from starting with parallel or opposed spins."]}, "run_times": {"relaxation_and_ground_state": ["The learned potential PET-MAD, first guess at the structure, which DFT may not use (11 atoms): 11 s on 4 vCPUs (Intel Xeon).", "r²SCAN single point, 2 runs (11 atoms): 15 s (200 k-points, light settings) and 22 s (72 k-points, spin-polarised) on 4 vCPUs (AMD EPYC).", "r²SCAN single point, 11 runs (11 atoms): from 10 s to 16 s (both of those: 200 k-points, spin-polarised, light settings) on 16 vCPUs (AMD EPYC), summing to 2.2 min.", "r²SCAN relaxation, 2 runs (11 atoms, 5 steps): 12 s (240 k-points) and 23 s (600 k-points) on 16 vCPUs (AMD EPYC).", "r²SCAN single point with band energies (11 atoms, 315 k-points, bands at 383 k-points): 19 s on 16 vCPUs (AMD EPYC).", "r²SCAN single point with density of states (11 atoms, 135 k-points, 1,080-point k-mesh for the density of states): 11 s on 16 vCPUs (AMD EPYC).", "r²SCAN+SOC single point with density of states (11 atoms, 135 k-points, 1,080-point k-mesh for the density of states): 60 s on 16 vCPUs (AMD EPYC).", "Together these used 73 vCPU-minutes."]}}